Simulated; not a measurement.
{"formula": "Ag4In", "space_group": "Fdd2", "property": "electric field gradients and quadrupole couplings", "method": {"name": "r²SCAN", "program": "dft", "known_error": "In our tests on 74 crystals, 83 quadrupole couplings of various elements lay typically 10% from the measured ones, and within 25% four times in five, though small ones can be far off."}, "notes": ["The gradients are for atoms at rest. Vzz is the tensor's principal value of largest size. A coupling is the size of eQVzz/h, for the isotope's tabulated quadrupole moment Q (Stone, IAEA, INDC(NDS)-0833, 2021). A site's number counts its element's sites in the structure's order.", "Spin–orbit coupling is left out, which can move the gradients at and beside In. In our tests it moved some heavy elements' by next to nothing, and Bi's in Bi₂Se₃ by over half.", "The remaining notes are on the crystal's structure and ground state.", "Another structure of this formula, one from Alexandria in space group I4/m, lies 15 meV per atom below the crystal."], "caution": "Some of these results are doubtful; see the notes after them.", "values": {"sites": {"Ag1": {"Vzz_1e21_V_per_m2": -2.91, "asymmetry": 0.62}, "Ag2": {"Vzz_1e21_V_per_m2": 1.28, "asymmetry": 0.83}, "In": {"Vzz_1e21_V_per_m2": -2.34, "asymmetry": 0.49, "Vzz_axis": "along c", "isotope": "115In", "quadrupole_coupling_size_MHz": 43.7, "highest_NQR_line_MHz": 7.13}}}, "structure": {"cell": {"a": 9.883, "b": 14.086, "c": 5.241}, "sites": [["Ag", "16b", 0.0257, 0.2035, 0], ["Ag", "16b", 0.0412, 0.0989, 0.5385], ["In", "8a", 0, 0, 0.0643]], "relaxed_in": "r²SCAN", "starting_structure": "a calculated one from the Alexandria database"}, "ground_state": {"method": "r²SCAN", "program": "dft", "energy_above_hull_meV_per_atom": 17, "magnetic_order": "none"}, "notes_on_the_results": {"notes": ["At In, a coarser mesh of k-points changes the gradient by 16%.", "By Löwdin's projections, In's p orbital along the axis of Vzz holds 0.96 electrons, and the two across it 0.91 each on average. These counts move charge from anions to cations, so they compare only between sites with like neighbours, and to about 0.03 electron. In our tests an imbalance of under 0.2 electron followed the gradient poorly.", "At Ag1 and Ag2, a coarser mesh of k-points may change the gradient by up to a quarter, or by 0.04 × 10²¹ V/m² where it is small.", "Where the asymmetry is near 1, Vzz's sign and axis say little."]}, "run_times": {"this_property": ["r²SCAN single point with electric field gradients, 2 runs (10 atoms): 35 s (1,152 k-points) and 45 s (2,592 k-points) on 16 vCPUs.", "r²SCAN single point (10 atoms, 500 k-points): 2.1 min on 4 vCPUs (Intel Xeon).", "Together these used 30 vCPU-minutes."]}}